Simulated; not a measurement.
{"material": "amorphous Co₆₉P₂₄Mo₇", "nominal_atomic_percent": {"Co": 69.0, "Mo": 7.0, "P": 24.0}, "how_its_cells_were_made": "The learned potential PET-OMat-S 1.0 cooled 4 melts of about 100 atoms (starting temperature 1600 to 1700 K) at 17 to 19 K/ps, with its pressure corrected to DFT's, to 45% of their starting temperature, and then to 300 K in a few ps. VASP, in r²SCAN at one k-point, with collinear spin from a ferromagnetic start, then relaxed each glass's atoms and volume at 0 K. So fast a quench leaves more disorder than a real glass has, and the composition may really crystallise or unmix.", "cell": "Number 4 of 4. One cell's values scatter about the glass's.", "atoms_in_the_cell": {"Co": 70, "Mo": 7, "P": 24}, "structure": {"method": "A learned potential's quench, relaxed in r²SCAN by VASP.", "cubic_cell_side_angstrom": 10.433, "positions_angstrom": {"Co": [[5.88, 3.15, 5.49], [7.13, 6.53, 3.66], [3.75, 3.58, 6.56], [2.88, 3.01, 8.99], [1.98, 6.46, 8.89], [0.94, 6.08, 3.07], [5.41, 8.06, 0.03], [10.19, 5.54, 9.58], [4.78, 6.5, 3.77], [7.29, 0.27, 8.46], [0.41, 4.34, 1.24], [0.36, 3.17, 9.3], [10.26, 9.43, 8.49], [6.66, 4.6, 7.41], [3.55, 0.66, 7.34], [5.79, 2.46, 7.96], [6.34, 4.2, 9.97], [2.66, 5.45, 4.88], [1.12, 7.71, 5.09], [6.0, 0.19, 0.26], [8.86, 0.73, 2.45], [8.75, 3.61, 10.42], [7.9, 0.39, 4.61], [9.98, 9.56, 4.42], [1.98, 1.84, 3.21], [1.14, 0.25, 6.36], [2.8, 3.36, 1.21], [1.56, 3.16, 5.21], [8.2, 4.81, 2.19], [9.26, 4.36, 7.61], [8.02, 2.73, 3.97], [6.0, 8.03, 2.38], [2.05, 9.98, 4.27], [6.03, 5.92, 1.36], [0.94, 8.42, 2.49], [10.36, 2.13, 7.17], [4.13, 9.15, 3.53], [7.75, 8.98, 1.01], [3.62, 9.98, 9.8], [4.08, 5.63, 10.23], [9.43, 1.24, 9.23], [9.09, 7.61, 9.63], [6.15, 4.36, 3.42], [4.25, 6.1, 7.57], [1.34, 4.44, 7.49], [2.38, 10.21, 1.58], [6.29, 6.76, 6.18], [3.78, 7.62, 5.64], [4.81, 2.3, 10.32], [10.21, 1.49, 4.58], [8.01, 8.51, 7.39], [8.79, 7.36, 5.38], [1.41, 0.76, 8.93], [9.01, 0.26, 6.67], [3.84, 3.59, 3.77], [3.79, 1.47, 4.9], [0.17, 5.47, 5.56], [8.34, 8.59, 3.2], [10.33, 6.94, 7.51], [3.25, 7.84, 1.29], [3.27, 5.62, 2.16], [6.59, 6.55, 8.91], [0.54, 1.7, 0.93], [6.5, 10.28, 2.69], [7.89, 2.4, 6.54], [9.37, 6.99, 1.55], [7.97, 4.87, 5.28], [1.6, 8.65, 9.96], [1.14, 6.74, 0.77], [10.12, 4.03, 3.61]], "Mo": [[10.1, 9.65, 0.53], [6.3, 8.78, 4.92], [6.86, 2.4, 1.64], [5.2, 8.76, 7.71], [6.08, 0.55, 6.25], [2.21, 8.79, 7.52], [4.32, 1.37, 2.25]], "P": [[9.66, 3.42, 5.6], [2.71, 7.4, 3.49], [9.28, 2.85, 2.02], [1.88, 4.66, 10.03], [8.02, 5.7, 0.15], [3.67, 7.68, 9.28], [4.95, 5.16, 5.48], [4.61, 9.56, 1.46], [7.15, 8.7, 9.37], [5.19, 0.61, 8.74], [0.53, 0.19, 2.7], [4.91, 3.99, 1.49], [8.08, 0.68, 0.37], [4.66, 4.22, 8.57], [2.64, 1.45, 0.17], [8.19, 6.23, 7.25], [10.16, 8.83, 6.42], [2.07, 2.22, 7.16], [2.07, 6.45, 6.74], [3.95, 9.79, 5.67], [7.82, 2.89, 8.65], [6.02, 1.62, 3.95], [9.32, 6.17, 3.65], [1.8, 4.08, 3.06]]}}, "density": {"method": "The volume that VASP's r²SCAN gave after the learned potential's quench.", "known_error": "Against 31 measured amorphous metals it was 3% high on average, and its root-mean-square error in a change was 9%.", "g_per_cm3": 8.1}}